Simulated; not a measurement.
{"formula": "K2NaFeO3", "space_group": "Cmme", "property": "band gap", "method": {"name": "HSE06, without phonons or spin–orbit coupling", "program": "dft", "known_error": "In our tests on 44 magnetic insulators of 3d metals, HSE06 missed the measured gap, mostly an edge of absorption, by 0.7 eV on average, and was usually too wide."}, "notes": ["Whether the gap is direct is judged in the zone of the magnetic cell, which is twice as large as the crystal's primitive cell and folds its bands.", "Excitations within a partly filled d shell can absorb light far below this gap.", "The remaining notes are on the crystal's structure and ground state.", "r²SCAN+U can choose the wrong magnetic order, or give one to a crystal that really has none."], "structure": {"cell": {"a": 6.209, "b": 10.982, "c": 6.671}, "sites": [["K", "4a", 0.25, 0, 0], ["K", "4g", 0, 0.25, 0.3433], ["Na", "4b", 0.25, 0, 0.5], ["Fe", "4g", 0, 0.25, 0.8342], ["O", "4e", 0.25, 0.25, 0], ["O", "8m", 0, 0.1063, 0.6862]], "relaxed_in": "r²SCAN+U (U = 2.5 eV on Fe)", "starting_structure": "a calculated one from the Materials Project"}, "values": {"band_gap_eV": 3.98, "gap_type": "indirect, but nearly direct", "least_direct_gap_eV": 4.0, "sizes_of_the_largest_moments_within_atomic_spheres_μB": {"Fe": 3.7, "O": 0.2}}, "ground_state": {"method": "r²SCAN+U", "program": "dft", "energy_above_hull_meV_per_atom": 0, "band_gap_eV": 3.09, "magnetic_order": "antiferromagnetic"}, "run_times": {"this_property": ["HSE06 single point with band energies (28 atoms, 16 k-points, bands at 4 k-points, spin-polarised): 81 s on 16 vCPUs (AMD EPYC)."]}}